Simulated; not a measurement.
{"formula": "LaP", "space_group": "Fm-3m", "property": "point defect", "of": {"defect": "S on P's site"}, "method": {"name": "HSE06 supercell at one k-point, with the atoms held where r²SCAN+rVV10 left them after a search in PBEsol, and corrected for its size", "program": "VASP 6.6.1, with our DFT code for the band gap and the permittivities, and pydefect 0.10.1 for the correction", "known_error": "Twenty donors' levels were 0.13 eV from measured ones on average, but the eight deeper than 0.1 eV were 0.3 off and the worst 1.2; those tests had no host whose gap r²SCAN closes."}, "notes": ["A shallow level's depth isn't the hybrid's own, since the model takes its mass and permittivity from the study in r²SCAN."], "caution": "Some of these results are doubtful; see the notes after them.", "values": {"host_band_gap_eV": 0.13, "stable_charges": [1, 0], "transition_levels": [{"charges": "+1/0", "above_valence_band_eV": 0.13, "below_conduction_band_eV": 0.0, "kind": "shallow donor"}]}, "structure": {"cell": {"a": 6.05}, "sites": [["La", "4a", 0, 0, 0], ["P", "4b", 0.5, 0.5, 0.5]], "relaxed_in": "r²SCAN+rVV10", "starting_structure": "a measured one from the Crystallography Open Database"}, "ground_state": {"method": "r²SCAN+rVV10", "program": "our DFT code", "energy_above_hull_meV_per_atom": 0, "magnetic_order": "none"}, "notes_on_the_results": {"notes": ["Charges from +1 to −1 were calculated, in a supercell of 54 atoms whose images lie 12.8 Å apart. There, at one mean-value k-point, away from Γ, VASP relaxed seven defect structures with PBEsol, and then, with r²SCAN+rVV10, the best at each charge that the defect held. A relaxation stops, often at its first step in the second functional, once it is predicted to gain under 4 meV more in the first or 8 meV in the second, and that gain is counted. One that runs out of steps may have up to 50 meV left. The size correction (after Kumagai and Oba) uses a static permittivity of 58. Across a direct gap of only 0.32 eV that permittivity may be too large, and so the correction too small. It may also be unconverged.", "VASP then ran HSE06 on two of the defect's structures and on the perfect cell, with the atoms held. Those are the states that were stable in r²SCAN or might become so, and the hybrid hasn't tested any other charge. The valence-band top is the perfect cell's highest level, moved by r²SCAN's step from its k-point to the true top, and the gap of 0.1 eV is HSE06's by our DFT code.", "As the Fermi level rises through the gap, the defect's charge goes from +1 to 0. (+1/0) is shallow: no deeper state of its electron was found, and a hydrogen-like model with a calculated band mass of 0.16 free-electron masses binds it by under 0.01 eV. No negative state was found to be stable in the gap.", "Counting from the valence-band top, the study from r²SCAN+rVV10's energies, in the same gap, has (+1/0) shallow, under 0.01 eV from the conduction-band bottom by a hydrogen-like model.", "At a charge of +1, it has 6 La at 3.05 Å, where P had 6 La at 3.03 Å.", "In HSE06 some of the charge is in a band at a charge of 0, so that state is left out.", "Much of the conduction-band bottom lies on La, whose 4f levels r²SCAN+rVV10 misplaces, so the defect's levels are less sure than usual. At a charge of −1 the extra electrons spread widely from each of the search's usual starting structures that settled in PBEsol, whose conduction band lies too low. So three distorted starting structures were relaxed again at a k-point where that band lies 0.23 eV higher. None gave a settled structure with those electrons localised in the gap. A DX centre isn't ruled out.", "These further numbers aren't settled. A state at a charge of 0 isn't counted, since some of the charge is in a band. If it is counted, then by HSE06's own states, at +1 and 0, (+1/0) lies 0.65 eV inside the conduction band. The energy of so spread an electron depends on the cell. At its one k-point, the perfect crystal's lowest empty level lies 0.81 eV above the conduction-band bottom, and the electron gains up to 0.09 eV by exchange with itself.", "With so narrow a gap in r²SCAN the bands are far from parabolic, so the band mass is rough, and so is a shallow level's depth. Only the nearest neighbours are listed, so longer bonds may be left out.", "In r²SCAN+rVV10 the crystal's bands meet or nearly do, so its step to the valence-band top is rough.", "The remaining notes are on the crystal's structure and ground state.", "The ground state's bands, in r²SCAN+rVV10, touch or overlap only slightly, and that functional can close a real gap."]}, "run_times": {"this_property": ["Our DFT code, r²SCAN single point, 2 runs (2 atoms): 4 s (6×6×6 k-mesh) and 7 s (16×16×16 k-mesh) on 4 vCPUs (AMD EPYC).", "Our DFT code, r²SCAN single point with band energies, 4 runs (2 atoms): from 4 s (9×9×9 k-mesh, bands at 3 k-points) to 6 s (9×9×9 k-mesh, bands at 132 k-points) on 4 vCPUs (AMD EPYC), summing to 20 s.", "Our DFT code, HSE06 single point with band energies, 4 runs (2 atoms, 7×7×7 k-mesh): from 13 s (bands at 2 k-points) to 34 s (bands at 6 k-points) on 16 vCPUs (AMD EPYC), summing to 84 s.", "Our DFT code, r²SCAN DFPT Γ-point phonons, permittivity and Born charges with their ground state (2 atoms, 9×9×9 k-mesh, 14×14×14 k-mesh for the density and further k-points of its own for the field's response): 19 s on 4 vCPUs (AMD EPYC).", "pydefect, finite-size charge corrections, 7 runs: 2 to 4 s each on 4 vCPUs, summing to 17 s.", "Its runs, timed or not, include those on the perfect crystal, and the semilocal search for the defect's structures."]}}